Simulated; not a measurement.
{"formula": "MgCdTe2", "space_group": "P3m1", "property": "Raman spectrum", "method": {"name": "harmonic modes at Γ, from force constants by displacements in r²SCAN+rVV10, and Born charges and Raman tensors by perturbation theory in r²SCAN, with Placzek's formula for a powder's areas at 532 nm and 300 K, off resonance", "program": "The DFT code, with our own scripts for the modes, their symmetries and their areas", "known_error": "In our tests on 40 insulators, half of 110 measured Raman lines were met within 1.4%, and nine in ten within 7%; the line of largest area was the one that is measured strongest in 8 of 10 crystals (whose spectra we took from memory), and no efficiency was set against a measured one."}, "notes": ["Strongest means of largest area. Widths aren't calculated, and a narrow line may stand taller.", "Only a few kinds of bond are examined in naming a mode's motion, so it may also stretch others.", "Stability away from Γ wasn't calculated.", "The values leave out spin–orbit coupling.", "The remaining notes are on the crystal's structure and ground state.", "The gap in r²SCAN+rVV10 is typically 20 to 30% too narrow, by our tests.", "With spin–orbit coupling a gap in r²SCAN+rVV10 is usually too narrow, so it needn't be nearer the real one than the gap without."], "caution": "Some of these results are doubtful; see the notes after them.", "values": {"lines_allowed_by_symmetry": 6, "strongest_line_cm-1": 116, "strongest_line_percent_of_area": 45, "strongest_line_efficiency_1e-9_per_cm_per_sr": 92, "total_efficiency_1e-9_per_cm_per_sr": 200, "lines": [{"frequency_cm-1": 33, "symmetry": "E", "area_percent_of_strongest": null, "kinetic_energy_and_motion": "Te 69%, Cd 21%"}, {"frequency_cm-1": 116, "symmetry": "A1", "area_percent_of_strongest": 100, "kinetic_energy_and_motion": "Te 75%, Cd 23%"}, {"frequency_cm-1": 140, "symmetry": "E", "area_percent_of_strongest": 59, "kinetic_energy_and_motion": "Cd 50%, Te 50%; stretches Cd–Te"}, {"frequency_cm-1": 142, "symmetry": "A1", "area_percent_of_strongest": 47, "kinetic_energy_and_motion": "Te 52%, Cd 48%; stretches Cd–Te"}, {"frequency_cm-1": 243, "symmetry": "E", "area_percent_of_strongest": 5, "kinetic_energy_and_motion": "Mg 84%, Te 16%; stretches Mg–Te"}, {"frequency_cm-1": 250, "symmetry": "A1", "area_percent_of_strongest": 10, "kinetic_energy_and_motion": "Mg 91%; stretches Mg–Te"}], "optical_modes_by_where_symmetry_allows_them": {"Raman and infrared": "3A1 + 3E"}, "mean_electronic_permittivity": 6.02}, "structure": {"cell": {"a": 4.584, "c": 7.483}, "sites": [["Mg", "1a", 0, 0, 0], ["Cd", "1b", "1/3", "2/3", 0.4951], ["Te", "1a", 0, 0, 0.6266], ["Te", "1b", "1/3", "2/3", 0.1175]], "relaxed_in": "r²SCAN+rVV10", "starting_structure": "a calculated one from the Alexandria database"}, "ground_state": {"method": "r²SCAN+rVV10", "program": "dft", "energy_above_hull_meV_per_atom": 4, "magnetic_order": "none"}, "notes_on_the_results": {"notes": ["Its lines under 50 cm⁻¹ aren't counted among the strongest, in the shares or in the efficiencies. They lie close to the laser's own line, and their areas go nearly as the inverse square of an unsure frequency. As calculated, and in percent of the strongest line above 50 cm⁻¹, the area is 484 at 33 cm⁻¹.", "In the vibration at 116 cm⁻¹, with the largest move of an atom taken as 0.1 Å, the first-order changes of length include +0.03 to +0.05 Å for Mg–Te (2.79 Å long) and −0.06 to +0.02 Å for Cd–Te (2.82 to 2.83 Å long).", "With a least direct gap of only 1.85 eV in r²SCAN+rVV10, the Raman strengths are rough, and in our test a gap of 1.2 eV gave ZnO the wrong strongest line. They grow fast as a gap narrows, so any error in the gap shows in them, and a laser of 2.33 eV that is near the real gap, or above it, gives other strengths, by resonance.", "Polar modes are given at their transverse frequencies, with only the Raman area that is scattered within about 15 cm⁻¹ of those. Their longitudinal and oblique waves scatter at other frequencies, up to 277 cm⁻¹, and are left out of the lines, the total and the shares."]}, "run_times": {"this_property": ["r²SCAN+rVV10 finite-difference Γ-point phonons with their ground state (4 atoms, 144 k-points): 22 s on 16 vCPUs (Intel Xeon).", "r²SCAN DFPT permittivity and Born charges with their ground state (4 atoms, 144 k-points, further k-points of its own for the field's response): 47 s on 4 vCPUs (AMD EPYC).", "r²SCAN DFPT Raman tensors and χ⁽²⁾ with their ground state (4 atoms, 75 k-points, 486-point k-mesh for the density and further k-points of its own for the field's response): 2.7 min on 16 vCPUs (AMD EPYC).", "Together these used 52 vCPU-minutes."]}}